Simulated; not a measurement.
{"formula": "Au6Ga2Ge", "space_group": "C2/m", "property": "Bader charges", "method": {"name": "r²SCAN, with Bader's analysis of the density", "program": "our DFT code", "known_error": "In our tests on over 100 crystals, our DFT code's and VASP's mean charges of an element differed by 0.01 e in the median, and by about 0.3 e at most, in perchlorates, where our DFT code's match a calculation with all the electrons."}, "notes": ["Sites are numbered by element in the order of the structure's list, and are given only where an element's atoms differ by 0.05 e or more.", "A Bader charge is not an oxidation state: in a salt it's usually smaller, and in an alloy it also counts how the atoms share the space.", "Our own script averages the atoms' charges, and gives any maximum of the density on a bond between two like atoms of a non-metal or metalloid to those atoms.", "Electrons between the atoms, as in an electride, count as an atom's unless the density has a maximum there.", "The values leave out spin–orbit coupling."], "caution": "The crystal's structure or ground state is in some doubt; see the notes after the results.", "structure": {"cell": {"a": 12.096, "b": 4.56, "c": 7.621, "beta": 128.59}, "sites": [["Au", "4i", 0.1704, 0, 0.8471], ["Au", "4i", 0.2942, 0, 0.3376], ["Au", "4i", 0.4843, 0, 0.1772], ["Ga", "4i", 0.1258, 0, 0.4566], ["Ge", "2a", 0, 0, 0]], "relaxed_in": "r²SCAN", "starting_structure": "a calculated one from the Alexandria database"}, "values": {"mean_charges_e": {"Au": -0.31, "Ga": 0.74, "Ge": 0.38}, "charges_of_unlike_sites_e": {"Au1": -0.25, "Au2": -0.43, "Au3": -0.26}, "mean_basin_volumes_Å3": {"Au": 20.5, "Ga": 13.2, "Ge": 15.1}}, "ground_state": {"method": "r²SCAN", "program": "our DFT code", "energy_above_hull_meV_per_atom": 90, "magnetic_order": "none"}, "notes_on_the_results": {"notes": ["The remaining notes are on the crystal's structure and ground state.", "Started from a learned potential's guess instead, DFT relaxes the crystal into another form, with space group C2/m and 18.10 Å³ per atom, which is 14 meV per atom lower, and which the energy above the hull doesn't count."]}, "run_times": {"this_property": ["Our DFT code, r²SCAN single point with Bader charges (9 atoms, 576 k-points): 11 s on 16 vCPUs (AMD EPYC)."]}}